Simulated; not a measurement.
{"formula": "Rb3TlI4", "space_group": "I4/mmm", "property": "electric field gradients and quadrupole couplings", "method": {"name": "r²SCAN+rVV10", "program": "our DFT code", "known_error": "In our tests on 74 crystals, 83 quadrupole couplings of various elements lay typically 10% from the measured ones, and within 25% four times in five, though small ones can be far off."}, "notes": ["The gradients are for atoms at rest. Vzz is the tensor's principal value of largest size. A coupling is the size of eQVzz/h, for the isotope's tabulated quadrupole moment Q (Stone, IAEA, INDC(NDS)-0833, 2021). A site's number counts its element's sites in the structure's order.", "Spin–orbit coupling is left out, which can move the gradients at and beside Tl and I. In our tests it moved some heavy elements' by next to nothing, and Bi's in Bi₂Se₃ by over half.", "We haven't compared a gradient at Tl with measurement, so the known error doesn't cover it.", "The remaining notes are on the crystal's structure and ground state.", "Without spin–orbit coupling, the gap in r²SCAN+rVV10 of a halide of Tl or Pb is typically about 10% too narrow.", "With spin–orbit coupling a gap in r²SCAN+rVV10 is usually too narrow, so it needn't be nearer the real one than the gap without."], "structure": {"cell": {"a": 7.21, "c": 14.431}, "sites": [["Rb", "2a", 0, 0, 0], ["Rb", "4d", 0, 0.5, 0.25], ["Tl", "2b", 0, 0, 0.5], ["I", "4c", 0, 0.5, 0], ["I", "4e", 0, 0, 0.256]], "relaxed_in": "r²SCAN+rVV10", "starting_structure": "a calculated one from the Alexandria database"}, "values": {"sites": {"Rb1": {"Vzz_1e21_V_per_m2": 0.96, "asymmetry": 0.0, "isotope": "87Rb", "quadrupole_coupling_size_MHz": 3.09, "highest_NQR_line_MHz": 1.54}, "Rb2": {"Vzz_1e21_V_per_m2": 0.036, "asymmetry": 0.0, "isotope": "87Rb", "quadrupole_coupling_size_MHz": 0.115, "highest_NQR_line_MHz": 0.058}, "Tl": {"Vzz_1e21_V_per_m2": -2.89, "asymmetry": 0.0}, "I1": {"Vzz_1e21_V_per_m2": 9.84, "asymmetry": 0.07, "Vzz_axis": "at right angles to c (towards a neighbouring Tl)", "isotope": "127I", "quadrupole_coupling_size_MHz": 164, "highest_NQR_line_MHz": 49.0}, "I2": {"Vzz_1e21_V_per_m2": 5.66, "asymmetry": 0.0, "Vzz_axis": "along c (along its bonds to Rb and Tl)", "isotope": "127I", "quadrupole_coupling_size_MHz": 94.1, "highest_NQR_line_MHz": 28.2}}}, "ground_state": {"method": "r²SCAN+rVV10", "program": "our DFT code", "energy_above_hull_meV_per_atom": 9, "magnetic_order": "none"}, "repeats": [{"of": "a calculation of field gradients", "report": ["Electric field gradients at I, by VASP in r²SCAN+rVV10, for the crystal at rest. Vzz is the tensor's principal value of largest size, in 10²¹ V/m², and η its asymmetry. C_Q is the size of eQVzz/h, for ¹²⁷I, which has spin 5/2 and Q = −688 mb. Every atom is held where it was in our DFT code's calculation of the field gradients.", "I1: Vzz = +9.79 at right angles to c (towards a neighbouring Tl) and η = 0.07, so ¹²⁷I has C_Q = 163 MHz and its highest NQR line at 48.8 MHz.", "I2: Vzz = +5.62 along c (along its bonds to Rb and Tl) and η = 0, so ¹²⁷I has C_Q = 93.5 MHz and its highest NQR line at 28.0 MHz.", "Of these sites I1 counts, since its gradient is the largest.", "Vzz at other sites: Rb1 +1.00, Rb2 +0.04, Tl −2.45.", "Spin–orbit coupling is left out, which can move the gradients at and beside Tl and I.", "In our tests in r²SCAN, gradients of over 10²¹ V/m² differed between the two codes by 2.5% in the median, and by 14% or more at one site in ten.", "The number of sites follows from the structure, which the repeat holds, so it isn't checked."]}], "notes_on_the_results": {"notes": ["By Löwdin's projections, I1's p orbital along the axis of Vzz holds 1.78 electrons, and the two across it 1.91 each on average; I2's p orbital along the axis of Vzz holds 1.84 electrons, and the two across it 1.91 each on average. These counts move charge from anions to cations, so they compare only between sites with like neighbours, and to about 0.03 electron. In our tests an imbalance of under 0.2 electron followed the gradient poorly."]}, "run_times": {"this_property": ["Our DFT code, r²SCAN+rVV10 single point with electric field gradients (8 atoms, 5×5×5 k-mesh): 26 s on 4 vCPUs (Intel Xeon).", "Our DFT code, r²SCAN+rVV10 single point (8 atoms, 5×5×5 k-mesh): 29 s on 4 vCPUs (Intel Xeon).", "Together these used 3.7 vCPU-minutes."]}}